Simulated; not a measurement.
{"formula": "Cs3Na2ZnF9", "space_group": "P-3m1", "property": "band gap", "method": {"name": "HSE06, without phonons or spin–orbit coupling", "program": "dft", "known_error": "In our tests HSE06 and r²SCAN disagreed on which magnets are half-metals, as on Co₂MnSi and Co₂FeSi, and we have no test of one spin's gap against measurement."}, "notes": ["HSE06 exaggerates a metal's splitting of the spins, and can make a half-metal of one that really has no such gap, or no moments.", "The calculation keeps the crystal's symmetry, so it could miss a gap that needs orbitals or charges to order, or atoms to pair.", "The remaining notes are on the crystal's structure and ground state.", "Without a U, r²SCAN can turn an insulating oxide or halide with moments into a metal.", "r²SCAN can give a metal moments that are too large, or that the real one lacks, and can choose the wrong order."], "caution": "The crystal's structure or ground state is in some doubt; see the notes after the results.", "values": {"band_gap_eV": 0.0, "gap_of_one_spin_eV": 8.95}, "structure": {"cell": {"a": 6.173, "c": 7.702}, "sites": [["Cs", "1a", 0, 0, 0], ["Cs", "2d", "1/3", "2/3", 0.3215], ["Na", "2d", "1/3", "2/3", 0.8206], ["Zn", "1b", 0, 0, 0.5], ["F", "3e", 0.5, 0, 0], ["F", "6i", 0.1485, 0.8515, 0.6437]], "relaxed_in": "r²SCAN", "starting_structure": "a calculated one from the Alexandria database"}, "ground_state": {"method": "r²SCAN", "program": "dft", "energy_above_hull_meV_per_atom": 32, "band_gap_eV": 0.0, "magnetic_order": "ferromagnetic"}, "notes_on_the_results": {"notes": ["It is a half-metal in HSE06: the majority spin has a gap of 8.95 eV, with the Fermi level about 1.0 eV above the gap's lower edge.", "In r²SCAN it is a half-metal too.", "The remaining notes are on the crystal's structure and ground state.", "The Zn ions lie on a symmetry axis and, by a rough count from the net moment, may have their d level partly filled. Uniform strains that split it led to no clearly lower state, but no run started from a Jahn–Teller distortion that alternates from ion to ion. So r²SCAN could have missed a gap that needs such a distortion, or an order of the orbitals or charges.", "The ground state's Fermi level lies about 0.2 eV below a gap of about 7.3 eV, with 2 holes between them for every 15 atoms."]}, "run_times": {"this_property": ["HSE06 single point with band energies (15 atoms, 72 k-points, bands at 5 k-points, spin-polarised): 1.7 min on 16 vCPUs (Intel Xeon)."]}}